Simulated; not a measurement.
{"material": "amorphous Ge₅₀Sb₁₂Te₃₈", "family": "selector and phase-change alloys", "design": {"base": "Ge", "second": "Te", "second_percent": 38, "third": "Sb", "third_percent": 12, "fourth": null, "fourth_percent": 0}, "nominal_atomic_percent": {"Ge": 50.0, "Sb": 12.0, "Te": 38.0}, "method": "One cell of this glass, which learned potentials quenched from the melt and DFT then relaxed. One cell's values scatter about the glass's. The melts were cooled under a load, which was chosen to bring six trial glasses near their measured densities. So fast a quench leaves more disorder than a real glass has, and the composition may really crystallise or unmix. VASP then calculated the cells in r²SCAN+rVV10 at one k-point, without spin. A cell counts as relaxed if no force is over 0.15 eV/Å. A learned potential proposes how the ions follow a strain or a field, and directions in which it slides are pinned. That can leave one cell's modulus a fifth too high. The moduli are Voigt's averages, an upper bound. Neighbours are counted within 0.4 Å of the sum of their covalent radii but not across four-membered rings, and their means are over the atoms. The mean bond length averages each kind of bond's median. The formation energy is from the elements' crystals and molecules, whose runs had their own cutoff and k-meshes, with no correction. The electrons' responses are plain r²SCAN's. The spectrum is of independent electrons on a finer mesh, with the empty bands raised by HSE06's shift. Tauc's line is fitted where α is 100,000 to 400,000 per cm. The index is at 1550 nm, from that spectrum alone. The index leaves out the defects' absorption, below the Tauc gap or under 0.25 eV in r²SCAN. A nearly gapless cell's index can be a fifth from the others'.", "check_against_measurements": {"summary": "Against measurements on chalcogenide films and glasses, this method's mean error, and its root-mean-square error in a change, were: density 3% low and 4% (32 cases, and 1 with no value); Young's modulus 14% low and 20% (32 cases); index 7% high and 11% (18 cases); dielectric constant κ 4% high and 24% (8 cases, and 2 with no value); Tauc gap 22% low and 29% (27 cases). Over amorphous materials of all sorts, they were 1% high and 2% for 50 bond lengths, and 1% high and 13% for 53 coordination numbers. Between like materials the Tauc gap did no better than predicting no change. There were too few cases to judge dielectric constant κ. No formation energy or thermal conductivity was compared.", "properties": {"density": {"bar": "met", "least_change_taken_as_resolved": "10%"}, "Young's modulus": {"bar": "missed, with an error in a change of 20%, against a bar of 13% and 44% for predicting no change", "least_change_taken_as_resolved": "22%"}, "refractive index": {"bar": "missed, with an error in a change of 11%, against a bar of 3.5% and 22% for predicting no change", "least_change_taken_as_resolved": "13%"}, "mean bond length": {"bar": "missed, with an error in a change of 2.7% among films, against a bar of 2% and 22% for predicting no change", "least_change_taken_as_resolved": "4%"}, "mean coordination number": {"bar": "missed, with an error in a change of 13% (15% among films), against a bar of 10% and 69% for predicting no change", "least_change_taken_as_resolved": "17%"}}, "failed": {"Tauc gap, between like materials": "an error in a change of 29%, against a bar of 9% and 24% for predicting no change"}}, "atoms_in_the_cell": {"Ge": 50, "Sb": 12, "Te": 38}, "density_g_per_cm3": 5.467, "youngs_modulus_gpa": 36.096, "mean_coordination": 3.14, "mean_bond_length_angstrom": 2.636, "formation_energy_ev_per_atom": 0.08, "static_dielectric_constant": 25.651, "refractive_index": 4.789, "tauc_gap_ev": 0.498, "bulk_modulus_gpa": 24.528, "shear_modulus_gpa": 14.384, "electronic_dielectric_constant": 17.188, "hse06_gap_between_levels_at_gamma_ev": 0.74, "failures": [], "structure_from_the_learned_potential": {"cubic_cell_side_angstrom": 14.48, "positions_angstrom": {"Ge": [[13.371, 6.582, 5.27], [0.559, 2.418, 5.391], [10.856, 12.004, 5.344], [10.135, 11.85, 10.316], [6.695, 8.782, 1.79], [4.933, 11.518, 10.895], [5.753, 9.34, 11.789], [12.977, 3.577, 13.029], [4.575, 2.447, 9.746], [6.025, 9.998, 14.21], [13.177, 9.087, 8.593], [9.315, 12.14, 14.049], [3.43, 11.954, 1.857], [4.047, 7.694, 10.858], [13.633, 13.961, 10.718], [8.833, 14.46, 7.542], [1.728, 4.967, 3.085], [6.897, 12.302, 14.276], [0.818, 1.061, 7.498], [3.863, 12.772, 6.497], [4.198, 14.211, 1.065], [9.379, 10.732, 6.847], [4.833, 3.24, 1.494], [9.922, 5.986, 10.122], [14.447, 13.213, 6.875], [0.639, 7.143, 3.514], [2.423, 11.319, 10.542], [5.905, 13.367, 12.256], [5.474, 2.475, 13.697], [10.758, 12.953, 1.364], [8.725, 9.685, 2.984], [1.86, 5.601, 13.742], [8.475, 12.221, 8.558], [12.681, 6.956, 14.037], [7.658, 6.88, 6.449], [12.948, 11.96, 0.866], [9.817, 13.42, 12.078], [5.214, 8.984, 3.918], [7.548, 5.442, 3.309], [9.947, 9.586, 11.211], [3.466, 5.433, 11.746], [6.711, 14.223, 1.336], [8.114, 14.042, 3.494], [9.541, 12.028, 3.278], [11.29, 7.99, 5.034], [6.942, 6.082, 8.78], [13.53, 10.14, 2.504], [1.397, 11.201, 3.124], [7.86, 0.347, 11.717], [0.193, 3.353, 1.786]], "Sb": [[7.598, 9.371, 5.438], [7.938, 1.602, 14.138], [11.099, 1.137, 1.466], [0.91, 12.701, 12.315], [3.453, 0.822, 7.636], [9.822, 1.55, 4.004], [8.304, 1.847, 9.478], [11.213, 0.08, 6.144], [13.678, 1.066, 2.903], [4.602, 2.445, 5.545], [11.098, 2.474, 10.028], [3.833, 0.474, 12.954]], "Te": [[10.282, 4.119, 12.178], [3.884, 5.655, 1.73], [1.474, 2.929, 14.013], [12.987, 10.471, 5.265], [10.557, 8.57, 7.802], [11.901, 7.862, 10.911], [12.283, 12.429, 8.998], [12.909, 3.98, 4.943], [5.609, 6.139, 4.915], [7.071, 2.93, 2.862], [9.509, 5.538, 5.082], [9.776, 9.588, 13.802], [11.228, 4.657, 8.231], [3.43, 10.291, 14.324], [0.315, 8.053, 1.043], [12.438, 4.651, 1.057], [0.07, 7.003, 7.514], [3.208, 1.54, 2.686], [0.246, 1.751, 9.982], [5.896, 4.463, 12.082], [14.183, 5.784, 12.004], [2.372, 4.393, 5.627], [0.339, 13.792, 0.981], [11.941, 0.326, 12.574], [6.149, 3.515, 7.738], [7.553, 6.458, 0.937], [4.69, 7.528, 8.335], [7.712, 8.766, 10.145], [1.709, 8.835, 10.961], [2.544, 4.204, 9.604], [5.412, 11.691, 3.484], [6.814, 14.297, 5.786], [10.977, 8.407, 2.364], [5.868, 11.751, 8.468], [13.353, 10.834, 13.004], [1.652, 13.339, 4.73], [1.86, 11.464, 7.942], [2.367, 8.973, 4.433]]}}, "structure_relaxed_by_dft": {"cubic_cell_side_angstrom": 14.454, "positions_angstrom": {"Ge": [[13.514, 6.633, 5.156], [0.49, 2.509, 5.284], [10.803, 12.005, 5.482], [10.183, 11.829, 10.363], [6.61, 8.68, 1.829], [4.97, 11.469, 10.893], [5.736, 9.273, 11.807], [13.008, 3.491, 12.978], [4.619, 2.395, 9.602], [6.04, 9.9, 14.214], [13.205, 9.284, 8.295], [9.358, 12.055, 14.092], [3.412, 11.879, 1.812], [4.002, 7.661, 10.877], [13.657, 14.035, 10.786], [8.718, 14.417, 7.57], [1.781, 4.95, 2.974], [6.935, 12.187, 14.251], [0.732, 1.152, 7.451], [3.969, 12.789, 6.491], [4.207, 14.155, 1.038], [9.386, 10.621, 6.931], [4.803, 3.205, 1.415], [9.848, 5.984, 10.142], [0.044, 13.2, 6.853], [0.66, 7.128, 3.266], [2.47, 11.287, 10.508], [5.947, 13.293, 12.253], [5.477, 2.456, 13.598], [10.851, 12.876, 1.396], [8.512, 9.682, 3.186], [1.781, 5.561, 13.695], [8.493, 12.169, 8.602], [12.606, 6.937, 13.763], [7.487, 6.895, 6.454], [13.07, 11.911, 0.821], [9.859, 13.377, 12.147], [5.111, 8.928, 3.934], [7.563, 5.323, 3.39], [9.961, 9.568, 11.33], [3.446, 5.371, 11.737], [6.737, 14.099, 1.343], [8.131, 13.937, 3.487], [9.616, 11.937, 3.32], [11.798, 8.421, 5.015], [6.708, 6.152, 8.78], [13.518, 10.118, 2.497], [1.377, 11.147, 3.091], [7.89, 0.281, 11.782], [0.209, 3.335, 1.734]], "Sb": [[7.371, 9.517, 5.652], [7.912, 1.598, 14.187], [11.06, 1.091, 1.478], [0.98, 12.677, 12.284], [3.393, 0.903, 7.492], [9.788, 1.513, 4.013], [8.158, 1.778, 9.563], [11.11, 0.13, 6.246], [13.642, 1.038, 2.83], [4.538, 2.685, 5.475], [10.992, 2.414, 9.974], [3.879, 0.425, 12.87]], "Te": [[10.24, 4.082, 12.144], [3.942, 5.65, 1.622], [1.453, 2.861, 13.915], [13.123, 10.733, 5.642], [10.703, 8.373, 7.469], [11.863, 7.875, 10.827], [12.327, 12.51, 9.068], [12.77, 4.083, 4.883], [5.505, 6.134, 4.818], [6.984, 2.844, 2.852], [9.271, 5.234, 5.401], [9.969, 9.528, 13.926], [11.166, 4.67, 8.212], [3.43, 10.181, 14.29], [0.194, 8.209, 0.884], [12.441, 4.66, 0.994], [0.214, 7.158, 7.416], [3.175, 1.532, 2.639], [0.332, 1.819, 9.986], [5.914, 4.471, 11.989], [14.131, 5.711, 11.844], [2.272, 4.536, 5.615], [0.353, 13.899, 0.798], [11.91, 0.458, 12.602], [6.148, 3.644, 7.639], [7.574, 6.383, 0.98], [4.482, 7.57, 8.321], [7.751, 8.61, 10.288], [1.684, 8.836, 11.048], [2.587, 4.207, 9.516], [5.395, 11.657, 3.454], [6.746, 14.336, 5.757], [10.561, 8.035, 2.787], [5.918, 11.59, 8.47], [13.297, 10.888, 12.839], [1.716, 13.291, 4.698], [1.9, 11.378, 7.94], [2.328, 8.932, 4.38]]}}, "run_times": ["melt and quench on a learned NEP in LAMMPS, and an anneal on PET-MAD-S 1.6, 6 runs (100 atoms): 1,032 to 1,328 s each on 4 vCPUs (AMD EPYC).", "r²SCAN+rVV10 relaxation in VASP, 6 runs (100 atoms): 440 to 1,159 s each on 16 vCPUs (AMD EPYC, Intel Xeon).", "r²SCAN response to a field in VASP, 4 runs (100 atoms): 2,006 to 5,254 s each on 16 vCPUs (AMD EPYC, Intel Xeon).", "r²SCAN+rVV10 force constants in VASP, 4 runs (100 atoms): 454 to 908 s each on 16 vCPUs (AMD EPYC, Intel Xeon).", "r²SCAN+rVV10 elastic constants in VASP, 6 runs (100 atoms): 703 to 1,653 s each on 16 vCPUs (AMD EPYC, Intel Xeon).", "HSE06 levels in VASP, 4 runs (100 atoms): 150 to 199 s each on 16 vCPUs (AMD EPYC, Intel Xeon).", "r²SCAN optical spectrum in VASP, 4 runs (100 atoms): 377 to 794 s each on 16 vCPUs (AMD EPYC)."]}